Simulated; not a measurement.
{"formula": "Ba3Cr2WO9", "space_group": "P6_3/mmc", "property": "effective masses", "method": {"name": "r²SCAN+U without spin–orbit coupling or phonons, as the bare bands' conductivity masses, averaged over each edge's carriers at 300 K", "program": "The DFT code and BoltzTraP2 26.3.1"}, "notes": ["A carrier's mass is the harmonic mean over directions.", "The distance to the next band is the least at one k-point, among the states within 0.1 eV of the edge.", "The masses are averaged over magnetic domains.", "Spin–orbit coupling on its heavy atoms can change the masses markedly.", "The moments are held in their order, which a real crystal may have lost at 300 K. Another order, even of nearly the same energy, can halve or double a heavy mass.", "Values are capped at 50 mₑ. A heavier mass is only rough, and the interpolation's noise can make it far too light.", "These masses can depend strongly on the U, and with the same U two codes differed by a quarter in one of our tests. Real carriers in such a crystal may hop as small polarons, which are left out.", "The remaining notes are on the crystal's structure and ground state.", "In our tests on oxides, the gap in r²SCAN with a U missed measured ones by 0.5 eV on average, and was about as often too wide as too narrow.", "r²SCAN+U can choose the wrong magnetic order, or give one to a crystal that really has none."], "caution": "Some of these results are doubtful; see the notes after them.", "structure": {"cell": {"a": 5.711, "c": 14.037}, "sites": [["Ba", "2b", 0, 0, 0.25], ["Ba", "4f", "1/3", "2/3", 0.1019], ["Cr", "4f", "1/3", "2/3", 0.66], ["W", "2a", 0, 0, 0], ["O", "6h", 0.5162, 0.0324, 0.25], ["O", "12k", 0.1603, 0.3206, 0.5782]], "relaxed_in": "r²SCAN+U (U = 1 eV on Cr and 3 eV on W)", "starting_structure": "a calculated one from the Materials Project"}, "values": {"electron_mass_mₑ": 1.8, "electron_masses_by_direction_mₑ": {"in the ab plane": 1.2, "along c": "over 50"}, "electron_density_of_states_mass_mₑ": 5.4, "effective_density_of_conduction_states_at_300_K_per_cm3": 3.1e+20, "distance_to_the_next_conduction_band_of_its_spin_eV": 0.0, "hole_mass_mₑ": 8.5, "hole_masses_by_direction_mₑ": {"in the ab plane": 5.9, "along c": "over 50"}, "hole_density_of_states_mass_mₑ": 11, "effective_density_of_valence_states_at_300_K_per_cm3": 8.6e+20, "distance_to_the_next_valence_band_of_its_spin_eV": 0.0}, "ground_state": {"method": "r²SCAN+U", "program": "dft", "energy_above_hull_meV_per_atom": 0, "magnetic_order": "antiferromagnetic"}, "notes_on_the_results": {"notes": ["Electrons: 1.23 mₑ in the ab plane and 62 along c, with a harmonic mean of 1.82. Their density-of-states mass, with all bands and valleys, is 5.37 mₑ. At the edge's own wavevector, the next band of its spin lies 0.01 eV higher. Among the states within 0.1 eV of the edge, that vertical distance falls to zero.", "Holes: 5.94 mₑ in the ab plane and 65 along c, with a harmonic mean of 8.53. Their density-of-states mass, with all bands and valleys, is 10.6 mₑ. Two bands of one spin meet at the edge, to within 5 meV.", "The magnetic cell is twice as large as the crystal's primitive cell. That folds the bands, so the next band can be the same one, brought from another wavevector."], "on_the_method": {"known_error": "We have no test on magnets or on bands as narrow as its holes', whose masses depend strongly on the functional and the U, and whose real carriers often hop as small polarons."}}, "run_times": {"this_property": ["r²SCAN+U single point with band energies, 9 runs (60 atoms, 48 k-points, spin-polarised): from 34 s (bands at 1 k-point) to 5.2 min (bands at 160 k-points) on 16 vCPUs (AMD EPYC), summing to 31 min.", "BoltzTraP2, band interpolation and Boltzmann transport (60 atoms, 40 bands, 349 irreducible k-points): 9 s on 4 vCPUs (AMD EPYC).", "Together these used 8.4 vCPU-hours."]}}